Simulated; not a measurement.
{"formula": "Mg6Au5Sn", "space_group": "Immm", "property": "orbital make-up of the electronic states", "method": {"name": "r²SCAN, with Löwdin's projections of the states", "program": "our DFT code", "known_error": "In our tests on 61 crystals, our DFT code and VASP agreed within 0.05 eV on a centre and 1 point on a share nine times in ten, but another choice of orbitals often changes a share by 10 to 60% of itself, and typically moves a centre by 0.1 eV, or by 0.3 for an early metal's d and 0.7 for a metal's p."}, "notes": ["Our DFT code projects the states on free atoms' orbitals, made orthogonal by Löwdin's method, and our own script averages over energy, so counts and shares are approximate.", "A shell's centre is the mean energy of the middle 80% of its filled states, over all its element's atoms, and its marks are the means around their 10% and 90% points. Its count includes its share of the bonds, so a formally empty shell has one too.", "Energies are from the Fermi level, and states are counted down to −12 eV, or −17 for Sn 5s and Sn 5p. A shell may have gaps between its marks, so its centre is a mean and needn't be a level. Weight in a distant band can pull a mark far out, and the centre too.", "Densities of states are of both spins, and are converged to about 5%, except beside narrow peaks and in dips. Those at the Fermi level are averaged over about 0.1 eV, so beside a steep edge they take in its tail.", "These states are calculated without spin–orbit coupling, which would split Au 5d and Sn 5p."], "caution": "Some of these results are doubtful; see the notes after them.", "values": {"filled_shells": {"Au 5d": {"electrons_per_atom": 9.8, "centre_eV": -5.09, "lower_mark_eV": -6.0, "upper_mark_eV": -4.0}, "Sn 5s": {"electrons_per_atom": 1.8, "centre_eV": -7.66, "lower_mark_eV": -9.7, "upper_mark_eV": -2.5}, "Sn 5p": {"electrons_per_atom": 3.9, "centre_eV": -3.24, "lower_mark_eV": -6.5, "upper_mark_eV": -0.7}}, "states_at_the_fermi_level_per_eV_per_atom": 0.26, "mean_states_per_eV_per_atom_in_ranges_from_the_fermi_level": {"−1.5 to 0 eV": 0.28, "−0.3 to 0 eV": 0.27, "0 to 0.3 eV": 0.27, "0 to 1.5 eV": 0.28}, "shares_at_the_fermi_level_percent": {"Sn 5p": 16, "Au 5d": 7, "Sn 5s": 1, "the rest": 76}, "states_at_the_fermi_level_per_eV_per_atom_of_its_element": {"Au 5d": 0.045, "Sn 5s": 0.044, "Sn 5p": 0.49}}, "structure": {"cell": {"a": 4.625, "b": 6.838, "c": 13.893}, "sites": [["Mg", "4g", 0, 0.227, 0], ["Mg", "8l", 0, 0.262, 0.3263], ["Au", "2b", 0, 0.5, 0.5], ["Au", "4i", 0, 0, 0.1692], ["Au", "4j", 0.5, 0, 0.3423], ["Sn", "2c", 0.5, 0.5, 0]], "relaxed_in": "r²SCAN", "starting_structure": "a calculated one from the Alexandria database"}, "ground_state": {"method": "r²SCAN", "program": "our DFT code", "energy_above_hull_meV_per_atom": 46, "magnetic_order": "none"}, "notes_on_the_results": {"notes": ["Within 1.5 eV of the Fermi level the density of states, per eV and atom and averaged over about 0.1 eV, is highest (0.31) at −1.30 eV. Within 1.5 eV of the Fermi level it is lowest (0.26) at the Fermi level.", "The rest of the states lies in shells that aren't named, such as most elements' outer s, or in no orbital, as between the atoms. At the Fermi level it is so large that the named shells are a poor description. Most metals' empty p shells aren't projected on, so their neighbours' counts and shares take in part of that weight."]}, "run_times": {"this_property": ["Our DFT code, r²SCAN single point with density of states (12 atoms, 8×8×8 k-mesh, 15×15×15 k-mesh for the density of states): 55 s on 16 vCPUs (AMD EPYC)."]}}